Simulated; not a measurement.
{"formula": "SrCa2PbS4", "space_group": "Imma", "property": "orbital make-up of the electronic states", "method": {"name": "r²SCAN+rVV10, with Löwdin's projections of the states", "program": "our DFT code", "known_error": "In our tests on 61 crystals, our DFT code and VASP agreed within 0.05 eV on a centre and 1 point on a share nine times in ten, but another choice of orbitals often changes a share by 10 to 60% of itself, and typically moves a centre by 0.1 eV, or by 0.3 for an early metal's d and 0.7 for a metal's p."}, "notes": ["Our DFT code projects the states on free atoms' orbitals, made orthogonal by Löwdin's method, and our own script averages over energy, so counts and shares are approximate.", "A shell's centre is the mean energy of the middle 80% of its filled states, over all its element's atoms, and its marks are the means around their 10% and 90% points. Its count includes its share of the bonds, so a formally empty shell has one too.", "Energies are from the valence-band top, and states are counted down to −17 eV. A shell may have gaps between its marks, so its centre is a mean and needn't be a level. Weight in a distant band can pull a mark far out, and the centre too.", "The shares of the highest filled and the lowest empty state are means over any states that are degenerate with them. Those within 0.3 eV can differ, since a flatter band nearby can outweigh that state.", "The rest of the states lies in shells that aren't named, such as most elements' outer s, or in no orbital, as between the atoms. Most metals' empty p shells aren't projected on, so their neighbours' counts and shares take in part of that weight.", "The empty d shells of Sr and Ca are projected on for the shares, and not for the counts.", "The d shells of Sr and Ca are wide enough to take in part of the neighbours' states, so their weight in the filled states can be too high.", "These states are calculated without spin–orbit coupling, which would split Pb 6p.", "The remaining notes are on the crystal's structure and ground state.", "The gap in r²SCAN+rVV10 is typically 20 to 30% too narrow, by our tests.", "With spin–orbit coupling a gap in r²SCAN+rVV10 is usually too narrow, so it needn't be nearer the real one than the gap without."], "values": {"filled_shells": {"Pb 6s": {"electrons_per_atom": 2.0, "centre_eV": -6.52, "lower_mark_eV": -9.0, "upper_mark_eV": -0.5}, "Pb 6p": {"electrons_per_atom": 1.6, "centre_eV": null, "lower_mark_eV": null, "upper_mark_eV": -1.9}, "S 3p": {"electrons_per_atom": 5.3, "centre_eV": -1.81, "lower_mark_eV": -3.0, "upper_mark_eV": -0.8}}, "shares_within_0.3_eV_of_the_valence_band_top_percent": {"S 3p": 69, "Pb 6s": 19, "Ca 3d": 7, "Sr 4d": 2, "Pb 6p": 1, "the rest": 2}, "shares_within_0.3_eV_of_the_conduction_band_bottom_percent": {"Ca 3d": 45, "Sr 4d": 32, "Pb 6p": 7, "S 3p": 5, "the rest": 11}, "shares_of_the_highest_filled_state_percent": {"S 3p": 72, "Pb 6s": 20, "Sr 4d": 3, "Ca 3d": 3, "the rest": 2}, "shares_of_the_lowest_empty_state_percent": {"Ca 3d": 51, "Sr 4d": 40, "S 3p": 1, "the rest": 8}}, "structure": {"cell": {"a": 8.236, "b": 8.27, "c": 11.67}, "sites": [["Sr", "4a", 0, 0, 0], ["Ca", "4b", 0, 0, 0.5], ["Ca", "4c", 0.25, 0.25, 0.25], ["Pb", "4d", 0.25, 0.25, 0.75], ["S", "8h", 0, 0.0108, 0.2548], ["S", "8i", 0.2407, 0.25, 0.4948]], "relaxed_in": "r²SCAN+rVV10", "starting_structure": "a calculated one from the Alexandria database"}, "ground_state": {"method": "r²SCAN+rVV10", "program": "our DFT code", "energy_above_hull_meV_per_atom": 21, "magnetic_order": "none"}, "notes_on_the_results": {"notes": ["Part of Pb 6p lies far down, among the s bands, which pull its lower mark down to −11.6 eV, and can pull its centre too, which comes out at −3.88 eV, so neither is given as a value."]}, "run_times": {"this_property": ["Our DFT code, r²SCAN+rVV10 single point with density of states, 2 runs (16 atoms, 5×5×5 k-mesh, 10×10×10 k-mesh for the density of states): 26 to 70 s each on 16 vCPUs.", "Of these, the runs added for the analysis of the shells (methods run: r²SCAN+rVV10) used 19 vCPU-minutes.", "Of these, the runs added for the analysis of the band edges (methods run: r²SCAN+rVV10) used 6.9 vCPU-minutes.", "A calculation may also rest on runs that weren't added for it."]}}